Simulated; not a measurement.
{"film": "amorphous In–Ga–Zn oxide (In:Ga:Zn = 1:1:4)", "defect": "two H in an oxygen vacancy", "method": "Plane-wave PAW DFT in VASP 6.6.1, with the potentials In_d, Ga_d_GW, Zn, O and H, at 450 eV, in a periodic amorphous cell of about 72 metal atoms, made self-consistent at the one k-point (¼, ¼, ¼). Each run begins with a rough one in PBEsol, which in a charged cell gives a BRMIX warning, as it starts from neutral atoms. Every run is a single point at a structure that r²SCAN relaxed in our DFT code, in a cell that a learned potential had quenched. A defect's structure is a minimum from a search about one site. It needn't be the lowest there, nor its charge the stable one. The cell has one defect for about 100 O, and a uniform background cancels any charge. Its O are matched to the perfect film's by the least movement, which also names any vacant site, and a distance from the defect is from the nearest of that site and its H. r²SCAN and LAK are meta-GGAs, and HSE06 is a screened hybrid. A quadrupole coupling, as NMR sees it, is C_Q = eQV_zz/h, where V_zz is the largest principal value in size of the electric field gradient at the nucleus, with the atoms at rest and no spin. η is that tensor's asymmetry, from 0 to 1, and near 1 the sign of C_Q means little. Q is 2.85783 for ²H, −25.58 for ¹⁷O, 772 for ¹¹⁵In, 107 for ⁷¹Ga and 122 for ⁶⁷Zn, in mb (Pyykkö, Mol. Phys. 116, 1328, 2018), the last good to 8%. The cores are frozen, so their polarisation is left out. The atoms described are any H, any hydroxyl's O, the nearest metal to any H on metal and, where electrons are trapped, the nearby metal or pair of metals whose spheres gain most s electrons in r²SCAN. Beside an H, those must also match the metals that hold the electrons in our DFT code. If that leaves no O or no metal, the most changed one is added, which is that within 4 Å whose 1s level the defect moves most, up or down. In, Ga and Zn count as bonded to O within 2.65, 2.35 and 2.5 Å, and to H within 2.45, 2.2 and 2.25, and H to O within 1.3.", "film's_making": "The film is modelled by 6 cubic, periodic and stoichiometric cells of 156 atoms, with no surface and no hydrogen of their own. A learned potential cooled each from a melt, at 10 K/ps from 1,900 to 700 K, at no pressure. 2 more of this film's cells were dropped for beginning to crystallise. r²SCAN relaxed the cells to zero pressure, though a cube keeps a shear stress of about 1 GPa, and aged them: it put a vacancy (neutral, and +2) or a proton at each O, or a hydride beside each metal atom, relaxed, undid that and relaxed again, and kept any form that was over 0.04 eV lower with no O–O or metal–metal bond. A wider search can still find lower ones. A sputtered or ALD film isn't made so, and its structure may differ.", "known_errors": "Against PySCF's r²SCAN with all electrons in 11 small molecules, the gradients at In, Ga and Zn were on average 10 to 12% too small with the usual potentials, and 2 to 4% with semicore ones, which free the next s and p shells. With either they were about 4% too small at O, and 3% too large at H. In four cells of amorphous InGaZnO₄, semicore potentials raised In's by 10%, Ga's by 9% and Zn's by 4%. No value here is corrected for that. In five defects' cells with the usual potentials, a cutoff of 600 eV or four k-points moved an element's in r²SCAN by under 1% on average. No larger cell was tried, and no second code has repeated a film.", "lab_check": "Against seven measured couplings of Zn, Ga and O in crystalline oxides and hydroxides, r²SCAN's median miss was 20%, which misses our bar of 15%, LAK's 20% and HSE06's 18%. r²SCAN's were 20 to 26% too small at three Ga, 43% at the one Zn, and up to 17% too large at three O. With semicore potentials, which we tried afterwards, its median miss was 18%. We found none at In or H, or in a film.", "series": "Quadrupole couplings: pairs of H in oxygen vacancies in amorphous In–Ga–Zn oxide (In:Ga:Zn = 1:1:4)", "cell": {"name": "cell 4, site 130", "atoms_with_no_defect": "In12 Ga12 Zn48 O84", "side_Å": 12.52, "film's_density_g/cm³": 5.7}, "charge": "+2", "hydrogen_is": "one H on metal and a hydroxyl", "metals_about_the_vacant_site_in_the_perfect_film": "InZn3", "atoms_within_4_Å_of_the_defect_or_described_below,_by_their_numbers_in_this_cell,_xyz_in_Å": "the vacant site: -0.31 -0.35 0.17; H 155: 0.00 0.00 0.00; H 156: 1.11 -0.28 -3.42; O 106: 1.00 0.46 -4.06; Zn 42: -0.06 1.36 0.97; Zn 37: 1.52 -0.30 -0.67; O 84: 1.25 -1.66 -2.05; Zn 70: -2.48 -1.30 -0.05; Zn 34: 1.95 -0.04 -5.77; Zn 56: -1.00 1.03 -3.88; In 2: 0.16 -2.51 1.53; In 3: 1.62 2.27 -2.83; O 120: -1.87 -2.02 1.64; O 86: -1.51 1.01 2.26; O 116: 2.05 -1.65 0.89; O 127: 2.61 1.07 -1.43; O 134: -0.45 1.84 -2.29; O 85: -1.86 -1.88 -1.76; O 148: 0.86 -1.71 -6.05; O 107: 1.36 1.55 2.22; Zn 29: 3.09 -2.34 -2.14; Ga 23: -0.22 -2.76 -1.84; O 137: -0.43 3.11 0.21; Zn 53: 2.08 -0.26 2.44; O 145: 0.50 -1.14 3.19; O 118: 3.59 -0.95 -5.43; O 126: -0.06 -3.64 -0.21; In 4: 0.66 -3.37 -4.77; O 117: -3.76 -0.05 0.64; Zn 49: -0.96 -0.80 -6.20; Zn 31: -2.88 1.80 1.22; Ga 13: -1.53 2.91 -1.27; In 10: -1.65 -0.78 3.40; O 88: 2.71 -3.44 -3.78; O 104: -2.21 -0.17 -4.80; O 77: 2.95 2.84 -4.38; O 113: 4.60 -1.21 -1.94; O 81: 1.50 1.43 5.58", "about_this_form": ["The perfect film here is a lower form of the cell, to which the search for this defect led."], "nuclei": [{"nucleus": "²H of atom 155", "is": "an H on metal", "neighbours_(and_how_many_O_each_metal_has)": "Zn at 1.67 Å (3 O), Zn at 1.69 Å (3 O); nearest O at 2.77 and 2.90 Å", "C_Q_MHz": {"r²SCAN": 0.051, "LAK": 0.052, "HSE06": 0.052}, "η": {"r²SCAN": 0.72, "LAK": 0.72, "HSE06": 0.74}}, {"nucleus": "²H of atom 156", "is": "a hydroxyl's H", "neighbours_(and_how_many_O_each_metal_has)": "nearest O at 0.982 and 1.95 Å; its O has Zn at 2.02 Å (4 O), Zn at 2.09 Å (4 O), In at 2.27 Å (5 O)", "C_Q_MHz": {"r²SCAN": 0.246, "LAK": 0.245, "HSE06": 0.246}, "η": {"r²SCAN": 0.03, "LAK": 0.03, "HSE06": 0.02}}, {"nucleus": "¹⁷O of atom 106", "is": "a hydroxyl's O", "neighbours_(and_how_many_O_each_metal_has)": "Zn at 2.02 Å (4 O), Zn at 2.09 Å (4 O), In at 2.27 Å (5 O); H at 0.982 Å", "from_the_defect_Å": 0.98, "in_the_perfect_film": "Zn at 1.96 Å (4 O), Zn at 1.97 Å (4 O), In at 2.08 Å (5 O), Zn at 2.17 Å (5 O)", "moved_from_there_Å": 0.91, "in_the_perfect_film_in_r²SCAN": {"C_Q_MHz": -2.51, "η": 0.95}, "C_Q_MHz": {"r²SCAN": -5.43, "LAK": -5.73, "HSE06": -5.48}, "η": {"r²SCAN": 0.11, "LAK": 0.06, "HSE06": 0.13}}, {"nucleus": "⁶⁷Zn of atom 42", "is": "the nearest metal to an H on metal", "neighbours": "O at 1.91, 1.94 and 1.97 Å; H at 1.67 Å; nearest metal Zn at 2.82 Å", "from_the_defect_Å": 1.67, "in_the_perfect_film": "O at 1.90, 1.96, 1.96 and 1.99 Å; nearest metal Zn at 2.82 Å", "moved_from_there_Å": 0.23, "in_the_perfect_film_in_r²SCAN": {"C_Q_MHz": 10.0, "η": 0.96}, "C_Q_MHz": {"r²SCAN": 6.6, "LAK": 6.7, "HSE06": 6.5}, "η": {"r²SCAN": 0.5, "LAK": 0.43, "HSE06": 0.5}}], "other_atoms_within_4_Å": {"columns": "the atom (and its neighbours), its distance from the defect in Å, C_Q in MHz in the perfect film in r²SCAN, the same here in r²SCAN, LAK and HSE06, and η here in r²SCAN", "rows": ["Zn 37 (3 O and 1 H, was 4 O) 1.69 20.1 20.8 21.1 21.7 0.46", "O 84 (GaZn2) 1.95 -3.40 -3.57 -3.40 -3.71 0.55", "Zn 70 (3 O, was 4 O) 2.38 17.1 46.9 48.0 47.8 0.35", "Zn 34 (4 O) 2.50 -20.1 -20.0 -20.2 -21.1 0.57", "Zn 56 (4 O) 2.53 18.8 -30.9 -31.0 -32.5 0.39", "In 2 (5 O, was 6 O) 2.60 -140 90 90 94 0.58", "In 3 (5 O) 2.66 206 155 153 164 0.56", "O 120 (In2Zn2) 2.72 1.79 2.16 2.08 2.22 0.53", "O 86 (InZn4, was InZn3) 2.76 3.56 3.60 3.41 3.71 0.45", "O 116 (InGaZn2, was InGaZn) 2.77 2.24 -2.73 -2.62 -2.79 0.88", "O 127 (In2Zn) 2.84 5.68 5.97 5.58 6.26 0.32", "O 134 (InGaZn, was InGaZn2) 2.87 -2.98 4.30 4.05 4.49 0.59", "O 85 (InGaZn) 2.91 4.60 5.39 5.00 5.63 0.37", "O 148 (In2Zn2) 3.00 3.18 3.41 3.33 3.52 0.45", "O 107 (Zn4) 3.03 -1.72 -1.95 -1.91 -1.96 0.71", "Zn 29 (4 O, was 3 O) 3.13 45.3 30.8 31.7 31.5 0.72", "Ga 23 (4 O) 3.14 13.6 10.2 10.3 10.7 0.39", "O 137 (Ga2Zn) 3.14 5.55 5.53 5.15 5.74 0.55", "Zn 53 (4 O) 3.21 23.6 -21.5 -21.8 -22.4 0.96", "O 145 (In3Zn, was In3Zn2) 3.23 0.73 -0.82 -0.84 -0.80 0.24", "O 118 (GaZn2) 3.26 4.77 4.71 4.32 4.94 0.63", "O 126 (InGaZn2) 3.32 -1.92 -1.80 -1.73 -1.87 0.77", "In 4 (5 O) 3.40 -299 -275 -272 -291 0.25", "O 117 (Zn4) 3.50 -3.12 -3.61 -3.55 -3.67 0.63", "Zn 49 (4 O) 3.50 19.1 19.2 19.6 19.5 0.81", "Zn 31 (4 O) 3.51 -38.7 -39.5 -39.9 -41.2 0.69", "Ga 13 (4 O) 3.52 13.4 15.6 15.5 16.2 0.46", "In 10 (6 O) 3.53 81 109 109 114 0.45", "O 88 (InGa2Zn) 3.56 -1.93 -2.19 -2.16 -2.25 0.52", "O 104 (InZn3) 3.59 -2.26 -1.98 -1.81 -2.13 0.83", "O 77 (InZn2) 3.74 5.11 5.35 4.94 5.61 0.53", "O 113 (In2Zn) 3.90 4.99 4.88 4.35 5.18 0.12", "O 81 (Zn4) 3.93 -2.17 2.73 2.59 2.86 0.89"]}, "run_times": ["r²SCAN ground state, with core levels and field gradients, in VASP, 2 runs (156 to 157 atoms): 742 to 961 s each on 16 vCPUs (AMD EPYC).", "LAK ground state, with core levels and field gradients, in VASP (157 atoms): 674 s on 16 vCPUs (Intel Xeon).", "HSE06 ground state, with core levels and field gradients, in VASP (157 atoms): 2,572 s on 16 vCPUs (AMD EPYC)."]}